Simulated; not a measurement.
{"formula": "Sr2Pd3O8", "space_group": "C2/m", "property": "refractive index and optical absorption", "method": {"name": "r²SCAN by independent particles, moved to HSE06's gap, without excitons, local fields, phonons or spin–orbit coupling", "program": "dft", "known_error": "In our tests on 54 crystals with direct gaps over 1.2 eV, it missed the refractive index measured below the gap by 3% on average, while Abbe numbers were about a quarter too high, and absorption near the edge was often only half the measured."}, "notes": ["If this gap lies between the filled and the empty d levels of Pd, excitations within that shell can absorb light far below it.", "The onsets share the error of HSE06's gap. We have no test on such crystals, and in our tests on nine compounds of Pd, Pt or Ir without moments, none an oxide, fluoride or chloride, HSE06 missed the measured gap by 0.3 eV on average, either way.", "Coordinates of k are in the reciprocal axes of the conventional cell.", "The remaining notes are on the crystal's structure and ground state.", "In our tests on compounds of Rh, Ir, Pd, Pt or Au with oxygen or a halogen, the gap in r²SCAN was typically 30 to 50% narrower than HSE06's, which may itself be too wide."], "caution": "Some of these results are doubtful; see the notes after them.", "structure": {"cell": {"a": 11.636, "b": 6.207, "c": 5.277, "beta": 109.78}, "sites": [["Sr", "4i", 0.2788, 0, 0.8339], ["Pd", "2a", 0, 0, 0], ["Pd", "4h", 0, 0.2527, 0.5], ["O", "4i", 0.0931, 0, 0.4021], ["O", "4i", 0.4009, 0, 0.5453], ["O", "8j", 0.1002, 0.2219, 0.8909]], "relaxed_in": "r²SCAN", "starting_structure": "a calculated one from the Alexandria database"}, "values": {"refractive_index_at_long_wavelengths": 2.38, "electronic_permittivity": 5.67, "refractive_index_at_589_nm": 2.54, "refractive_index_at_589_nm_by_polarisation": {"perpendicular to the bc plane": 2.36, "along c": 2.62, "along b": 2.63}, "birefringence_at_long_wavelengths": 0.243, "birefringence_at_589_nm": 0.278, "abbe_number": null, "onset_of_direct_absorption_at_1_per_μm_eV": 2.79, "onset_above_band_gap_eV": 0.19, "onset_of_direct_absorption_at_10_per_μm_eV": 3.18, "direct_absorption_at_589_nm_per_μm": 0, "efficiency_of_an_ideal_solar_cell_0.5_μm_thick_by_direct_absorption_percent": 7.2}, "ground_state": {"method": "r²SCAN", "program": "dft", "energy_above_hull_meV_per_atom": 0, "magnetic_order": "none"}, "notes_on_the_results": {"notes": ["Every transition is moved up by 1.45 eV, which makes the least direct gap 2.67 eV, as in HSE06. The band gap in HSE06 is 2.60 eV, and without phonons nothing is absorbed between the two.", "The transition across r²SCAN's least direct gap, at a point near k = (0, 0.33, 0.5), is weak: its Kane energy 2|p|²/m is 0.01 eV, as a mean over polarisations. The first transition at that point whose mean Kane energy is 1 eV or more lies 2.46 eV higher.", "Some polarisation reaches 1 per μm at 2.71 eV, and at 2.94 eV all of them do, a spread of 0.23 eV. The first polarisation lies along b and the last along b, 0° apart.", "Up to 10 eV, the mean ε₂, smoothed by 0.1 eV, has a peak of 12 at 5.8 eV.", "The mean index rises by 0.1571 from 656 to 486 nm, for an Abbe number of 9.8, which doesn't count, since the crystal absorbs at or near those wavelengths.", "Sunlight (AM1.5G) offers 5.0 mA/cm² above the band gap of 2.60 eV, of which a film 500 nm thick on a mirror, with no reflection at its front, absorbs 3.4 by direct transitions. With only the radiative loss of a perfect absorber with that gap, a film's efficiency would be 7.2%. That is as uncertain as the absorption near the edge.", "The shift exceeds the gap that it corrects, so the strength of the absorption near the edge is uncertain."]}, "run_times": {"this_property": ["HSE06 single point with band energies (13 atoms, 100 k-points, bands at 7 k-points): 23 s on 16 vCPUs (AMD EPYC).", "r²SCAN single point with independent-particle optics (13 atoms, 100 k-points, 126 bands, k·p interpolation between the k-points): 68 s on 4 vCPUs (AMD EPYC).", "r²SCAN single point with independent-particle optics (13 atoms, 100 k-points, 1 k-point for the optics, 43 empty bands): 20 s on 4 vCPUs (AMD EPYC).", "Together these used 12 vCPU-minutes."]}}